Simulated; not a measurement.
{"formula": "BiB3O6", "space_group": "Pca2_1", "property": "point defect", "of": {"defect": "Gd on Bi's site"}, "method": {"name": "HSE06 supercell at one k-point, with the atoms held where r²SCAN left them after a search in PBEsol, and corrected for its size, with the 4f electrons of Gd held in the core, as many as Gd³⁺ has", "program": "VASP 6.6.1, with our DFT code for the band gap and the permittivities, and pydefect 0.10.1 for the correction", "known_error": "This sort of defect wasn't checked systematically, but donors' levels deeper than 0.1 eV were 0.3 eV from measured ones on average, and anion vacancies' 0.5 eV; any level at which the 4f shell of Gd gains or loses an electron is missing, and so is any charge that needs one."}, "notes": ["Charges from +2 to −2 were calculated, in a supercell of 160 atoms whose images lie 8.9 Å apart. There, at one mean-value k-point, away from Γ, VASP relaxed 16 defect structures with PBEsol, and then, with r²SCAN, the best at each charge that the defect held. A relaxation stops, often at its first step in the second functional, once it is predicted to gain under 4 meV more in the first or 8 meV in the second, and that gain is counted. One that runs out of steps may have up to 50 meV left. The size correction (after Kumagai and Oba) uses a static permittivity of 16 to 27 by axis.", "The 4f electrons of Gd are held in the core, so any band edge, level or trapping that they would bring is left out.", "An electron that might trap itself beside it wasn't sought. This Gd has no valence electron left to give once the defect's charge is 0, so at +2 the further holes are on the host's atoms. Only the nearest neighbours are listed, so longer bonds may be left out.", "In such a compound of Bi, HSE06's gap may be too wide as well as too narrow, and the levels' depths err with it.", "The remaining notes are on the crystal's structure and ground state.", "With spin–orbit coupling a gap in r²SCAN is usually too narrow, so it needn't be nearer the real one than the gap without."], "caution": "Some of these results are doubtful; see the notes after them.", "values": {"host_band_gap_eV": 5.37, "stable_charges": null, "transition_levels": [{"charges": "+2/0", "above_valence_band_eV": null, "below_conduction_band_eV": null}]}, "structure": {"cell": {"a": 18.464, "b": 4.461, "c": 4.288}, "sites": [["Bi", "4a", 0.1622, 0.1548, 0], ["B", "4a", 0.0016, 0.8245, 0.0808], ["B", "4a", 0.0723, 0.6717, 0.5529], ["B", "4a", 0.2128, 0.634, 0.5298], ["O", "4a", 0.0181, 0.8722, 0.7263], ["O", "4a", 0.0602, 0.3617, 0.628], ["O", "4a", 0.0679, 0.7365, 0.2231], ["O", "4a", 0.1458, 0.7572, 0.6621], ["O", "4a", 0.2116, 0.3093, 0.5374], ["O", "4a", 0.2244, 0.7466, 0.2114]], "relaxed_in": "r²SCAN", "starting_structure": "a calculated one from the Materials Project"}, "ground_state": {"method": "r²SCAN", "program": "our DFT code", "energy_above_hull_meV_per_atom": 0, "magnetic_order": "none"}, "notes_on_the_results": {"notes": ["VASP then ran HSE06 on three of the defect's structures and on the perfect cell, with the atoms held. Those are the states that were stable in r²SCAN or might become so, and the hybrid hasn't tested any other charge. The valence-band top is the perfect cell's highest level, moved by r²SCAN's step from its k-point to the true top, and the gap of 5.4 eV is HSE06's by our DFT code. These values leave out spin–orbit coupling, which narrows the ground state's gap by 1.05 eV.", "The study in r²SCAN has these doubts. A hole traps itself beside it by 0.75 eV, and in the perfect crystal by 0.62 eV, so the defect hardly binds it, and the energy and levels at a charge of +1 aren't counted. Whether a charge more positive than 0 is stable isn't known, since that turns on an energy that this method can't give. The hybrid ran only on its structures, so a level beside a charge of +1 isn't settled here either.", "As the Fermi level rises through the gap, the defect's charge seems to go from +2 to 0. (+2/0) isn't settled, and came out 0.76 eV above the valence-band top and 4.61 eV below the conduction-band bottom. It takes more than one electron at once (negative U), and there the charge +1 lies 0.39 eV higher. No negative state was found to be stable in the gap.", "Counting from the valence-band top, the study from r²SCAN's energies, in the same gap, has (+2/+1) at 0.68 eV; (+1/0) at 0.75 eV. That study's energy at a charge of +1 isn't plain r²SCAN's, whose self-interaction tends to spread a carrier. The trapped hole's energy is taken from its orbital, as calculated in the same structure without that carrier. Not all of that study's levels are settled.", "At a charge of 0, it has 7 O at 2.33 to 2.61 Å, where Bi had 7 O at 2.29 to 2.73 Å. At a charge of +2, it has 7 O at 2.39 to 2.56 Å, where Bi had 7 O at 2.29 to 2.73 Å, and lies 0.4 Å off the site, and two O have formed a bond of 1.50 Å.", "At a charge of +2, HSE06 leaves a force of 0.8 eV/Å, net of any in the perfect cell, on an atom, so that state might gain up to some tenths of an eV by relaxing. With self-interaction taken out, the study in r²SCAN traps a hole 0.75 eV from the valence-band top, at a charge of +1. Methods can differ by half an eV or more on such a carrier, even on one structure.", "The remaining notes are on the crystal's structure and ground state.", "Without spin–orbit coupling, a wide gap in r²SCAN of an oxide of Bi is typically within about 10% of the measured edge of absorption."]}, "run_times": {"this_property": ["Our DFT code, r²SCAN single point (40 atoms, 30 k-points): 19 s on 4 vCPUs (AMD EPYC).", "Our DFT code, HSE06 single point with band energies (40 atoms, 18 k-points, bands at 5 k-points): 3.0 min on 16 vCPUs (AMD EPYC).", "Our DFT code, r²SCAN single point with band energies (40 atoms, 50 k-points, bands at 4 k-points): 15 s on 16 vCPUs (AMD EPYC).", "Our DFT code, r²SCAN DFPT Γ-point phonons, permittivity and Born charges with their ground state (40 atoms, 30 k-points, further k-points of its own for the field's response): 2.3 min on 16 vCPUs (AMD EPYC).", "pydefect, finite-size charge corrections, 23 runs: 2 to 24 s each on 4 vCPUs (AMD EPYC), summing to 1.9 min.", "Its runs, timed or not, include those on the perfect crystal, and the semilocal search for the defect's structures."]}}